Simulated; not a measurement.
{"formula": "ScSI", "space_group": "Pmmn", "property": "refractive index and optical absorption", "method": {"name": "r²SCAN+rVV10 by independent particles, moved to HSE06's gap, without excitons, local fields, phonons or spin–orbit coupling", "program": "dft", "known_error": "In our tests on 54 crystals with direct gaps over 1.2 eV, it missed the refractive index measured below the gap by 3% on average, while Abbe numbers were about a quarter too high, and absorption near the edge was often only half the measured."}, "notes": ["Local fields would lower the index and the absorption most for light polarised perpendicular to its layers. In our tests on four layered semiconductors, that index less the one within the layers was 0.2 to 0.6 too high, so a large birefringence may be half the real one, and a small one many times too small or of the wrong sign. If p, d or f levels of I form a band edge, spin–orbit coupling mixes them, which can brighten a weak or forbidden transition, though not one that parity forbids, and can shrink the spread between polarisations.", "The onsets share the error of HSE06's gap. In our tests on 150 semiconductors to which it gave 1 to 4 eV, HSE06 missed the measured gap by 0.3 eV on average, and was up to about 1 eV too narrow in ionic ones.", "The remaining notes are on the crystal's structure and ground state.", "The gap in r²SCAN+rVV10 is typically 20 to 30% too narrow, by our tests.", "With spin–orbit coupling a gap in r²SCAN+rVV10 is usually too narrow, so it needn't be nearer the real one than the gap without."], "caution": "Some of these results are doubtful; see the notes after them.", "values": {"refractive_index_at_long_wavelengths": 2.37, "electronic_permittivity": 5.61, "refractive_index_at_589_nm": 2.56, "refractive_index_at_589_nm_by_polarisation": {"along a": 2.67, "along b": 2.54, "along c": 2.47}, "birefringence_at_long_wavelengths": 0.137, "birefringence_at_589_nm": 0.197, "abbe_number": null, "onset_of_direct_absorption_at_1_per_μm_eV": 2.85, "onset_above_band_gap_eV": 0.22, "onset_of_direct_absorption_at_10_per_μm_eV": 3.31, "direct_absorption_at_589_nm_per_μm": 0, "efficiency_of_an_ideal_solar_cell_0.5_μm_thick_by_direct_absorption_percent": 6.0}, "structure": {"origin_choice": 2, "cell": {"a": 3.901, "b": 5.07, "c": 8.939}, "sites": [["Sc", "2a", 0.25, 0.25, 0.1122], ["S", "2b", 0.25, 0.75, 0.0767], ["I", "2b", 0.25, 0.75, 0.6512]], "relaxed_in": "r²SCAN+rVV10", "starting_structure": "a calculated one, made by putting other elements into a structure from the Materials Project or the Crystallography Open Database and relaxing it with the learned potential PET-OMat"}, "ground_state": {"method": "r²SCAN+rVV10", "program": "dft", "energy_above_hull_meV_per_atom": 0, "magnetic_order": "none"}, "notes_on_the_results": {"notes": ["Every transition is moved up by 0.70 eV, which makes the least direct gap 2.74 eV, as in HSE06. The band gap in HSE06 is 2.64 eV, and without phonons nothing is absorbed between the two.", "The transition across r²SCAN+rVV10's least direct gap, at Γ, is weak: its Kane energy 2|p|²/m is 0.67 eV, as a mean over polarisations (0.00 along a, 2.0 along b and 0.00 along c). The first transition at that point whose mean Kane energy is 1 eV or more lies 0.34 eV higher.", "Some polarisation reaches 1 per μm at 2.76 eV, and at 3.22 eV all of them do, a spread of 0.46 eV. By axis, it is first reached at 3.08 eV along a, 2.76 eV along b and 3.22 eV along c.", "Up to 10 eV, the mean ε₂, smoothed by 0.1 eV, has peaks of 7.9 at 3.6 eV, 7.1 at 4.0 eV, 5.8 at 6.0 eV and 5.1 at 8.4 eV.", "The mean index rises by 0.1922 from 656 to 486 nm, for an Abbe number of 8.1, which doesn't count, since the crystal absorbs at or near those wavelengths.", "Sunlight (AM1.5G) offers 4.6 mA/cm² above the band gap of 2.64 eV, of which a film 500 nm thick on a mirror, with no reflection at its front, absorbs 2.8 by direct transitions. With only the radiative loss of a perfect absorber with that gap, a film's efficiency would be 6.0%.", "Spin–orbit coupling, which is left out, narrows the least direct gap by 0.17 eV, and may move the onsets by as much."]}, "run_times": {"this_property": ["HSE06 single point with band energies (6 atoms, 64 k-points, bands at 5 k-points): 15 s on 16 vCPUs (AMD EPYC).", "r²SCAN+rVV10 single point with independent-particle optics, 2 runs (6 atoms, 108 k-points): 9 s (1 k-point for the optics, 22 empty bands) and 1.8 min (42 empty bands, k·p interpolation between the k-points) on 4 vCPUs.", "Together these used 12 vCPU-minutes."]}}